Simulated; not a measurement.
{"formula": "Ce4N2Te3", "space_group": "Pnma", "property": "electric field gradients and quadrupole couplings", "method": {"name": "r²SCAN+rVV10", "program": "dft", "known_error": "In our tests on 74 crystals, none a known magnet or with a U, 83 quadrupole couplings lay typically 10% from the measured ones, but small ones can be far off, and in four salts with nearly degenerate d orbitals Fe's Mössbauer splittings were mostly 1.6 to 3 times too large."}, "notes": ["The gradients are for atoms at rest. Vzz is the tensor's principal value of largest size. A coupling is the size of eQVzz/h, for the isotope's tabulated quadrupole moment Q (Stone, IAEA, INDC(NDS)-0833, 2021). A site's number counts its element's sites in the structure's order.", "Spin–orbit coupling is left out, which can move the gradients at and beside Ce and Te. In our tests it moved some heavy elements' by next to nothing, and Bi's in Bi₂Se₃ by over half.", "The gradients are those of the magnetic state, whose order, uneven filling of the orbitals or slight distortion can give a site a gradient or an asymmetry that the structure's symmetry forbids. Where it makes a site's atoms differ, the largest is given. An NQR line leaves out the hyperfine field of that order, which would split it.", "The remaining notes are on the crystal's structure and ground state.", "r²SCAN leaves the 4f electron of trivalent Ce at the Fermi level, which can make an insulator a metal. A partly filled 4f shell has several states in r²SCAN, and a calculation can end in one that is up to 0.1 eV per atom above the lowest.", "The ground state leaves out spin–orbit coupling, which may narrow or close its gap.", "Beside the open 4f shell of trivalent Ce, Eu or Yb, the gap in r²SCAN+rVV10 usually opens at the 4f levels, and was 4 to 8 times too narrow in our tests on five oxides.", "r²SCAN+rVV10 can choose the wrong magnetic order, or give one to a crystal that really has none."], "caution": "The crystal's structure or ground state is in some doubt; see the notes after the results.", "structure": {"cell": {"a": 7.359, "b": 11.606, "c": 11.504}, "sites": [["Ce", "4c", 0.0835, 0.25, 0.1597], ["Ce", "4c", 0.22, 0.25, 0.529], ["Ce", "8d", 0.1499, 0.0518, 0.8922], ["N", "8d", 0.057, 0.6219, 0.9662], ["Te", "4c", 0.419, 0.25, 0.7686], ["Te", "8d", 0.0726, 0.5762, 0.6364]], "relaxed_in": "r²SCAN+rVV10", "starting_structure": "a calculated one from the Materials Project"}, "values": {"sites": {"Ce1": {"Vzz_1e21_V_per_m2": null}, "Ce2": {"Vzz_1e21_V_per_m2": null}, "Ce3": {"Vzz_1e21_V_per_m2": null}, "N": {"Vzz_1e21_V_per_m2": -1.05, "asymmetry": 0.4, "Vzz_axis": "along b", "isotope": "14N", "quadrupole_coupling_size_MHz": 0.517, "highest_NQR_line_MHz": 0.439}, "Te1": {"Vzz_1e21_V_per_m2": -8.5, "asymmetry": 0.15}, "Te2": {"Vzz_1e21_V_per_m2": -4.74, "asymmetry": 0.53}}}, "ground_state": {"method": "r²SCAN+rVV10", "program": "dft", "energy_above_hull_meV_per_atom": 0, "magnetic_order": "ferromagnetic", "kind_of_order_is_decided_in_this_method": false}, "notes_on_the_results": {"notes": ["In 10²¹ V/m², Vzz comes out as +13.2 (asymmetry 0.12) at Ce1, −13.8 (asymmetry 0.65) at Ce2 and +17.2 (asymmetry 0.56) at Ce3. That isn't given as a value, since the f shell may be partly filled, and this calculation can't be relied on for which of its orbitals are filled.", "The remaining notes are on the crystal's structure and ground state.", "Learned potentials relaxed some other structures of this formula and put them higher, and DFT didn't calculate them, so one may still be lower.", "The magnetic order is undecided, since the lowest states are too close to rank with confidence."]}, "run_times": {"this_property": ["r²SCAN+rVV10 single point with electric field gradients, with its SCF unconverged (36 atoms, 54 k-points, spin-polarised): 16 min on 16 vCPUs (Intel Xeon).", "r²SCAN+rVV10 single point with electric field gradients (36 atoms, 54 k-points, spin-polarised): 36 min on 32 vCPUs (Intel Xeon).", "r²SCAN+rVV10 single point, with its SCF unconverged (36 atoms, 54 k-points, spin-polarised): 19 min on 16 vCPUs (Intel Xeon).", "r²SCAN+rVV10 single point (36 atoms, 54 k-points, spin-polarised): 37 min on 32 vCPUs (AMD EPYC).", "Together these used 49 vCPU-hours."]}}